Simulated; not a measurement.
{"molecule": "LaCl3(AsH3)", "what": "The cross section and rate for the ionisation of (arsine)trichlorolanthanum by electrons, with its polarisability, in the gas", "formula": "H3AsCl3La", "ligands": {"AsH3": "arsine"}, "about": "Each species is calculated as one molecule in vacuum, in its lowest form found. Molecules are chosen to fill series, and some have never been made.", "series": ["The ions of MCl3(AsH3), in the gas", "The ions of LaCl3L (L neutral), in the gas"], "method": {"structure": "The lowest form found of the neutral, a singlet, from starts that the learned potential OrbMol-v2 proposed. It was relaxed in ωB97X-D3(BJ), in PySCF.", "cross_section": "The binary-encounter-Bethe (BEB) model of Kim and Rudd (Phys. Rev. A 50, 3954), a formula with no fitted constant, on the binding and kinetic energies of Hartree–Fock orbitals from PySCF 2.15.1. Those are in def2-TZVP. The level with the largest share (94%) of the orbital that ωB97X-D3(BJ)'s ion lacks is moved to ωB97M-V's vertical ionisation energy, as is any that lies above that, and the others keep Hartree–Fock's energies, which are often too deep. The rates depend strongly on those levels, so they're rougher than the peak. It's the total over all the ions that a collision gives, but leaves out excitation followed by autoionisation. Orbitals of like energies are listed together. Atoms beyond Ne have that basis uncontracted, and SBKJC core potentials, after Huo and Kim (Chem. Phys. Lett. 319, 576). Ionisation from those cores is left out.", "on_G₀W₀'s_levels": "The same sum, on ωB97X-D3(BJ)'s orbitals in that basis, with their binding energies from PySCF's G₀W₀ (density-fitted, by analytic continuation), and with no level moved. Each estimates a band of the photoelectron spectrum, without spin–orbit coupling, though beyond about 20 eV a real band often breaks up into satellites. Levels that DFT puts deeper than 40 eV only keep DFT's energies, and are marked so. A level's make-up is Löwdin's, in the free atoms' orbitals.", "dipole_and_polarisability": "ωB97M-V without its VV10 term, in PySCF, with all electrons in x2c-TZVPPall and diffuse functions. The polarisability is the electronic part alone, from the dipole in small static fields."}, "checks_against_measurements": ["On 1 measured peak cross section of a transition metal's compound, BEB on Hartree–Fock's levels is off by 0.30 Å² (2.0%), but that is too few to judge. BEB on G₀W₀'s levels is off by 9.7%.", "The rates, and the cross sections away from the peak, aren't checked.", "On 23 measured first photoelectron bands of transition metals' compounds (mostly closed shells), G₀W₀ is off by a mean of 0.25 eV (2.6%) and at most 0.7 eV, which passes the limit of 5% that was set beforehand. Their deeper levels aren't checked.", "On 16 measured polarisabilities (of hydrides, halides, three metallocenes and OsO4), ωB97M-V is off by a mean of 0.31 Å³ (3.6%), which passes the limit of 6% that was set beforehand, as do its trends. It had no case like this one, so this counts as unchecked."], "vertical_ionisation_energy_eV": {"ωB97M-V": 10.78, "PBE0-D3(BJ)": 10.19, "r²SCAN-D4": 9.89, "B2GP-PLYP-D3(BJ)": 10.57, "CCSD(T)": 10.85}, "Hartree–Fock_orbitals_[binding_eV,kinetic_eV,electrons]": [[11.5, 20.3, 2, "moved to the ionisation energy"], [11.8, 23.3, 6], [12.1, 21.3, 4], [12.5, 16.7, 2], [12.6, 22.5, 4], [12.9, 23.0, 2], [15.1, 14.9, 4], [24.4, 10.4, 2], [26.7, 21.1, 4], [28.1, 15.5, 2], [29.2, 22.8, 2], [30.3, 17.8, 4], [49.8, 17.0, 2]], "BEB_cross_section_Å²": {"12 eV": 0.239, "15 eV": 3.06, "20 eV": 8.03, "30 eV": 13.9, "50 eV": 18.4, "70 eV": 19.1, "100 eV": 18.1, "200 eV": 13.8, "500 eV": 7.84, "1000 eV": 4.68}, "its_peak": {"eV": 67, "Å²": 19.1}, "BEB_rate_coefficient_for_Maxwellian_electrons_m³_per_s": {"kT = 2 eV": {"value": 3.9e-16, "with_the_methods'_highest_and_lowest_ionisation_energies": [3.9e-16, 4.6e-16]}, "kT = 3 eV": {"value": 3.8e-15, "with_the_methods'_highest_and_lowest_ionisation_energies": [3.8e-15, 4.2e-15]}, "kT = 5 eV": {"value": 2.7e-14, "with_the_methods'_highest_and_lowest_ionisation_energies": [2.7e-14, 2.8e-14]}, "kT = 10 eV": {"value": 1.4e-13, "with_the_methods'_highest_and_lowest_ionisation_energies": [1.4e-13, 1.4e-13]}}, "on_G₀W₀'s_levels": {"G₀W₀_levels_[binding_eV,kinetic_eV,electrons,make-up]": [[11.0, 22.1, 4, "91% Cl 3p"], [11.0, 24.1, 4, "97% Cl 3p"], [11.4, 21.4, 4, "88% Cl 3p"], [11.8, 22.6, 6, "85% Cl 3p"], [12.0, 15.7, 2, "56% As 4p"], [14.5, 15.0, 4, "50% H 1s, 46% As 4p"], [22.0, 10.4, 2, "60% As 4s, 33% H 1s"], [22.9, 18.8, 4, "76% Cl 3s"], [23.5, 15.0, 2, "87% Cl 3s"], [26.7, 23.6, 2, "96% La 5p"], [27.0, 20.2, 4, "78% La 5p"], [44.9, 17.2, 2, "98% La 5s", "DFT's"]], "BEB_cross_section_Å²": {"12 eV": 0.708, "15 eV": 4.32, "20 eV": 9.7, "30 eV": 16.3, "50 eV": 21.0, "70 eV": 21.4, "100 eV": 20.2, "200 eV": 15.2, "500 eV": 8.55, "1000 eV": 5.09}, "its_peak": {"eV": 64, "Å²": 21.5}, "BEB_rate_coefficient_for_Maxwellian_electrons_m³_per_s": {"kT = 2 eV": 5.8e-16, "kT = 3 eV": 5.2e-15, "kT = 5 eV": 3.4e-14, "kT = 10 eV": 1.7e-13}, "agreement": "Its first level, at 10.90 eV, is 1% above ωB97M-V's vertical ionisation energy without its spin–orbit shift. Its peak is 13% above that on Hartree–Fock's levels, and its rate at kT = 3 eV is 35% above theirs."}, "in_ωB97M-V": {"dipole_moment_D": 0.92, "mean_polarisability_Å³": 17.9}, "atoms_in_ωB97X-D3(BJ)_Å": "La 0.000 0.000 0.000; Cl 2.252 0.165 1.316; Cl -0.552 1.799 -1.814; Cl -1.954 -1.453 0.946; As -1.040 2.190 1.846; H -0.393 3.543 1.797; H -2.463 2.630 1.670; H -1.056 2.015 3.337", "run_times": ["ωB97X-D3(BJ) relaxations of a neutral species, with its vibrations, and its single points in four functionals and with spin–orbit coupling, and its ions at that structure, its Hartree–Fock orbitals and its dipole in small fields, in PySCF (8 atoms): 703 s on 8 vCPUs (AMD EPYC).", "ωB97X-D3(BJ) single points of a neutral and its cation, with the neutral's Hartree–Fock orbitals and G0W0 levels, in PySCF (8 atoms): 148 s on 8 vCPUs (AMD EPYC)."]}